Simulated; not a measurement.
{"formula": "YMgZn", "space_group": "Pnma", "property": "plasma frequency and Fermi velocity", "method": {"name": "r²SCAN", "program": "The DFT code and BoltzTraP2 26.3.1", "known_error": "In our tests on 28 metals, its plasma frequencies missed the measured ones by 13% in the median and were mostly too high, most of all in the magnets Fe and FeSn, at 1.7 and 2.6 times the measured."}, "notes": ["BoltzTraP2 interpolated the bands from 2352 irreducible k-points. The sums over the Fermi surface are at 300 K, without spin–orbit coupling. The plasma frequency is Drude's, unscreened. All electrons are taken to have one mean free path λ, which isn't calculated. Correlations that make electrons heavier are left out."], "values": {"plasma_frequency_eV": 3.38, "rms_fermi_velocity_1e5_m_per_s": 4.46, "resistivity_times_mean_free_path_1e-16_ohm_m2": 20.5, "lowest_plasma_frequency_eV": 3.32, "highest_plasma_frequency_eV": 3.45, "resistivity_times_mean_free_path_along_best_axis_1e-16_ohm_m2": 19.7, "resistivity_times_mean_free_path_along_worst_axis_1e-16_ohm_m2": 21.0}, "structure": {"cell": {"a": 6.107, "b": 4.924, "c": 8.865}, "sites": [["Y", "4c", 0.2012, 0.25, 0.0789], ["Mg", "4c", 0.0168, 0.25, 0.7237], ["Zn", "4c", 0.2027, 0.25, 0.4094]], "relaxed_in": "r²SCAN", "starting_structure": "a calculated one from the Open Quantum Materials Database"}, "ground_state": {"method": "r²SCAN", "program": "dft", "energy_above_hull_meV_per_atom": 11, "magnetic_order": "none"}, "notes_on_the_results": {"notes": ["The plasma frequency is 3.45 eV along c, 3.37 along a and 3.32 along b, with a root mean square of 3.38. On their own k-mesh, these sums have 0.49 states per eV and atom at the Fermi level.", "The resistivity times λ is 19.7 × 10⁻¹⁶ Ω m² along c, 20.9 along a and 21.0 along b, with a harmonic mean of 20.5.", "The remaining notes are on the crystal's structure and ground state.", "The crystal lies 11 meV per atom above another structure of this formula, one from the Materials Project in space group P-62m."]}, "run_times": {"this_property": ["r²SCAN single point with band energies, 10 runs (12 atoms, 180 k-points): from 9 s (bands at 60 k-points) to 39 s (bands at 1,176 k-points) on 16 vCPUs (AMD EPYC), summing to 3.6 min.", "BoltzTraP2, band interpolation and Boltzmann transport, 5 runs (12 atoms, 8 bands): from 3 s (60 irreducible k-points) to 34 s (2,352 irreducible k-points) on 4 vCPUs (AMD EPYC), summing to 50 s.", "Together these used 61 vCPU-minutes."]}}